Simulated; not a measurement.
{"formula": "SnS2", "space_group": "P6_3mc", "property": "orbital make-up of the electronic states", "method": {"name": "r²SCAN+rVV10, with Löwdin's projections of the states", "program": "our DFT code", "known_error": "In our tests on 61 crystals, our DFT code and VASP agreed within 0.05 eV on a centre and 1 point on a share nine times in ten, but another choice of orbitals often changes a share by 10 to 60% of itself, and typically moves a centre by 0.1 eV, or by 0.3 for an early metal's d and 0.7 for a metal's p."}, "notes": ["Our DFT code projects the states on free atoms' orbitals, made orthogonal by Löwdin's method, and our own script averages over energy, so counts and shares are approximate.", "A shell's centre is the mean energy of the middle 80% of its filled states, over all its element's atoms, and its marks are the means around their 10% and 90% points. Its count includes its share of the bonds, so a formally empty shell has one too.", "Energies are from the valence-band top, and states are counted down to −17 eV. A shell may have gaps between its marks, so its centre is a mean and needn't be a level. Weight in a distant band can pull a mark far out, and the centre too.", "The shares of the highest filled and the lowest empty state are means over any states that are degenerate with them. Those within 0.3 eV can differ, since a flatter band nearby can outweigh that state.", "The rest of the states lies in shells that aren't named, such as most elements' outer s, or in no orbital, as between the atoms.", "These states are calculated without spin–orbit coupling, which would split Sn 5p.", "The remaining notes are on the crystal's structure and ground state.", "The gap in r²SCAN+rVV10 is typically 20 to 30% too narrow, by our tests."], "values": {"filled_shells": {"Sn 5s": {"electrons_per_atom": 1.2, "centre_eV": -7.51, "lower_mark_eV": -13.5, "upper_mark_eV": -5.1}, "Sn 5p": {"electrons_per_atom": 2.0, "centre_eV": null, "lower_mark_eV": null, "upper_mark_eV": -1.8}, "S 3p": {"electrons_per_atom": 4.5, "centre_eV": -1.91, "lower_mark_eV": -5.2, "upper_mark_eV": -0.3}}, "shares_within_0.3_eV_of_the_valence_band_top_percent": {"S 3p": 97, "the rest": 2}, "shares_within_0.3_eV_of_the_conduction_band_bottom_percent": {"S 3p": 51, "Sn 5s": 38, "Sn 5p": 1, "the rest": 9}, "shares_of_the_highest_filled_state_percent": {"S 3p": 97, "the rest": 3}, "shares_of_the_lowest_empty_state_percent": {"S 3p": 51, "Sn 5s": 39, "Sn 5p": 1, "the rest": 9}}, "structure": {"cell": {"a": 3.661, "c": 11.942}, "sites": [["Sn", "2b", "1/3", "2/3", 0], ["S", "2a", 0, 0, 0.1227], ["S", "2b", "1/3", "2/3", 0.3774]], "relaxed_in": "r²SCAN+rVV10", "starting_structure": "a calculated one from the Materials Project"}, "ground_state": {"method": "r²SCAN+rVV10", "program": "our DFT code", "energy_above_hull_meV_per_atom": 0, "magnetic_order": "none"}, "notes_on_the_results": {"notes": ["Part of Sn 5p lies far down, among the s bands, which pull its lower mark down to −12.7 eV, and can pull its centre too, which comes out at −5.60 eV, so neither is given as a value."]}, "run_times": {"this_property": ["Our DFT code, r²SCAN+rVV10 single point with density of states (6 atoms, 192 k-points, 1,620-point k-mesh for the density of states): 6 s on 16 vCPUs (AMD EPYC)."]}}